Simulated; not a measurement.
{"series": "Capture at the (+1/0) level of Zn on a group-IV site, in several hosts", "what_changes": "the host", "about": "These values are gathered from the members' own records, and the series may have further members that aren't given here. A pair of members is compared in the methods that have both. The methods disagree on it if two put it in opposite orders, each by more than any stated margin, and it's otherwise too close to tell if one is within that margin. Signs are counted likewise. A percentage is null where the mean size is within the margin. Agreement between methods doesn't show that they're right.", "quantities": [{"quantity": "the level above the valence band, in eV", "methods_and_checks": ["DFT, in supercells of 120 to 224 sites, with the screened hybrid HSE06, r²SCAN with 1/ε∞ of exact exchange (DD-r²SCAN), the middle-range hybrid HISS and plain r²SCAN. Each has its own band edges and its own curves, along the line between the two charges' minima. A small v is a vacancy. HSE06's levels passed their lab check, missing 55 measured ones, mostly in Si, Ge and GaN, by 0.13 eV on average (10% of the gap), while HISS's and r²SCAN's failed it. HSE06's differences within a host missed by 0.14 eV, nearly their own mean size, its only three in oxides were about 0.4 eV too shallow, and no gate oxide or silicon nitride was checked."], "members": [{"member": "Zn_Si in 3C-SiC", "note": "Its own record has further notes.", "HSE06": 0.35, "DD-r²SCAN": 0.49, "HISS": 0.54, "r²SCAN": 0.11}, {"member": "Zn_Si in 4H-SiC", "note": "It lies on the hexagonal site of Si. Its own record has further notes. It's outside the gap in r²SCAN.", "DD-r²SCAN": 0.36, "HISS": 0.41, "r²SCAN": -0.02}, {"member": "Zn_C in diamond", "note": "Its own record has further notes.", "DD-r²SCAN": 1.1, "HISS": 1.22, "r²SCAN": 0.56}]}, {"quantity": "the mean of the two charges' relaxation energies, in eV", "methods_and_checks": ["DFT, in supercells of 120 to 224 sites, with the screened hybrid HSE06, r²SCAN with 1/ε∞ of exact exchange (DD-r²SCAN), the middle-range hybrid HISS and plain r²SCAN. Each has its own band edges and its own curves, along the line between the two charges' minima. A small v is a vacancy. These missed their lab check: 20 in HSE06, mostly in GaN, were too large by 0.17 eV on average (53% of their mean), as an offset and not a factor, though changes within a host were good to 28%."], "members": [{"member": "Zn_Si in 3C-SiC", "note": "Its own record has further notes.", "HSE06": 0.31, "DD-r²SCAN": 0.33, "HISS": 0.41, "r²SCAN": 0.2}, {"member": "Zn_Si in 4H-SiC", "note": "It lies on the hexagonal site of Si. Its own record has further notes.", "HSE06": 0.3, "DD-r²SCAN": 0.33, "HISS": 0.41}, {"member": "Zn_C in diamond", "note": "Its own record has further notes.", "HSE06": 0.18, "DD-r²SCAN": 0.2, "HISS": 0.2, "r²SCAN": 0.14}]}, {"quantity": "the classical barrier to capturing a hole, in eV, where the level is in the gap and the curves give one under 2.5", "methods_and_checks": ["DFT, in supercells of 120 to 224 sites, with the screened hybrid HSE06, r²SCAN with 1/ε∞ of exact exchange (DD-r²SCAN), the middle-range hybrid HISS and plain r²SCAN. Each has its own band edges and its own curves, along the line between the two charges' minima. A small v is a vacancy. These missed their lab check: half of 16 in HSE06 were 0.12 to 2.3 eV where the measured activation energy is under 0.09, so a high one doesn't show that the real capture is slow."], "members": [{"member": "Zn_Si in 3C-SiC", "note": "Its own record has further notes. HSE06's, DD-r²SCAN's and HISS's rest on an extended curve.", "HSE06": 0.0, "DD-r²SCAN": 0.03, "HISS": 0.02, "r²SCAN": 0.01}, {"member": "Zn_Si in 4H-SiC", "note": "It lies on the hexagonal site of Si. Its own record has further notes. DD-r²SCAN's rests on an extended curve.", "HSE06": 0.0, "DD-r²SCAN": 0.0, "HISS": 0.0}, {"member": "Zn_C in diamond", "note": "Its own record has further notes. r²SCAN's rests on an extended curve."}]}]}